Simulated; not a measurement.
{"film": "amorphous Ga₂O₃", "defect": "one added H", "method": "Plane-wave PAW DFT in VASP 6.6.1, with the potentials In_d, Ga_d_GW, Zn, O and H, at 450 eV, in a periodic amorphous cell of about 72 metal atoms, made self-consistent at the one k-point (¼, ¼, ¼). Each run begins with a rough one in PBEsol, which in a charged cell gives a BRMIX warning, as it starts from neutral atoms. Every run is a single point at a structure that r²SCAN relaxed in our DFT code, in a cell that a learned potential had quenched. A defect's structure is a minimum from a search about one site. It needn't be the lowest there, nor its charge the stable one. The cell has one defect for about 100 O, and a uniform background cancels any charge. Its O are matched to the perfect film's by the least movement, which also names any vacant site, and a distance from the defect is from the nearest of that site and its H. r²SCAN and LAK are meta-GGAs, and HSE06 is a screened hybrid. A shift is a core electron's binding energy, as XPS sees it, less its element's mean in the perfect cell. An initial-state shift has no hole, and is that of the depth of r²SCAN's 1s level, for the metals too. A shift with the hole comes from the cost in total energy of taking an electron from one atom's O 1s, In 3d, Ga 2p or Zn 2p shell and out of the cell, while the valence electrons relax, without spin, and the atoms and the other core electrons are held. That cost less the 1s level's depth is set against its mean over eight O, or two atoms of that metal, drawn at random from the perfect cell, and the difference is added to the initial-state shift. A defect's cell is aligned with the perfect one on the levels of the half of the atoms that lie furthest from the defect. The atoms described are any hydroxyl's O, the nearest metal to any H on metal and, where electrons are trapped, the nearby metal or pair of metals whose spheres gain most s electrons in r²SCAN. Beside an H, those must also match the metals that hold the electrons in our DFT code. If that leaves no O or no metal, the most changed one is added, which is that within 4 Å whose 1s level the defect moves most, up or down. In, Ga and Zn count as bonded to O within 2.65, 2.35 and 2.5 Å, and to H within 2.45, 2.2 and 2.25, and H to O within 1.3.", "film's_making": "The film is modelled by 8 cubic, periodic and stoichiometric cells of 180 atoms, with no surface and no hydrogen of their own. A learned potential cooled each from a melt, at 10 K/ps from 1,900 to 700 K, at no pressure. r²SCAN relaxed the cells to zero pressure, though a cube keeps a shear stress of about 1 GPa, and aged them: it put a vacancy (neutral, and +2) or a proton at each O, or a hydride beside each metal atom, relaxed, undid that and relaxed again, and kept any form that was over 0.04 eV lower with no O–O or metal–metal bond. A wider search can still find lower ones. A sputtered or ALD film isn't made so, and its structure may differ.", "known_errors": "An initial-state shift can have the wrong sign beside a defect: in our first 450 or so defects, r²SCAN's hole added 0.4 to 1.0 eV at a hydroxyl, and took 0.3 to 1.0 eV from a metal with trapped electrons, 0.2 ± 0.1 from a hydride's metal and 0.1 ± 0.2 from an O beside a vacancy. Beside a charged defect that was alone, with no free carriers, the shifts would be roughly 0.2 eV higher for each positive charge and lower for each negative one, which can be 100% of them, and that isn't added. The few drawn atoms leave the zero of the shifts with a hole unsure by about 0.04 eV, or 8% of a shift of 0.5 eV. In five defects' cells, a cutoff of 600 eV or four k-points moved r²SCAN's shifts by at most 0.01 eV, or 2% of their mean size. Between gases, such shifts were within about 5% of those of PySCF with all electrons, though each metal had only two or three gases. No larger cell was tried, and no second code has repeated a film.", "lab_check": "Against hydroxyls' measured O 1s shifts in eight crystalline hydroxides and oxyhydroxides, r²SCAN's were 14% (0.16 eV) off on average, mostly too small, which passes our bar of 25%. LAK's and HSE06's were 12% off. In amorphous InGaZnO₄, ZnGa₂O₄ and ZnAl₂O₄, seven separations of O 1s from a metal's line, less the same in that metal's own oxide, were 92% (0.23 eV) off in r²SCAN, which misses that bar, though the sources themselves scatter by 0.1 to 0.3 eV. The shifts of metal–metal bonds in GaSe and InSe had the right sign and were 33% too small, but are too few for a test. No shift at a vacancy or a hydride was checked.", "series": "XPS shifts: added H atoms in amorphous Ga₂O₃", "cell": {"name": "cell 3, site 165", "atoms_with_no_defect": "Ga72 O108", "side_Å": 12.74, "film's_density_g/cm³": 5.26}, "charge": "−1", "hydrogen_is": "H on metal", "atoms_within_4_Å_of_the_defect_or_described_below,_by_their_numbers_in_this_cell,_xyz_in_Å": "H 180: 0.00 0.00 0.00; Ga 50: -0.95 1.17 -0.83; Ga 2: 0.19 0.75 1.57; O 93: -0.50 -1.01 2.06; O 147: -0.86 -0.31 -2.25; O 79: 0.81 1.92 -1.32; O 168: -1.02 2.10 0.93; Ga 37: 0.03 -2.38 0.95; O 138: 2.06 0.65 1.41; O 165: -2.77 0.75 -0.38; O 179: -0.51 -2.77 -0.77; O 146: 1.92 -2.34 0.70; Ga 48: 0.70 0.03 -3.11; Ga 26: -1.72 -2.08 -2.10; Ga 69: 3.12 -0.89 1.40; O 155: 2.46 -0.28 -2.58; Ga 68: -2.97 1.67 1.19; O 178: -1.53 2.67 -1.97; O 89: 0.29 1.64 3.30; Ga 64: 2.07 3.10 -0.74; O 171: -2.50 1.04 2.85; Ga 23: -2.13 -0.88 3.19", "about_this_form": ["This form came from a search for H on metal, which usually isn't the lowest at this charge: in r²SCAN a hydroxyl beside a metal–metal bond is often lower."], "atoms": [{"line": "O 1s of atom 168", "is": "the most changed O within 4 Å", "neighbours_(and_how_many_O_each_metal_has)": "Ga at 1.92 Å (4 O), Ga at 1.99 Å (5 O), Ga at 2.02 Å (5 O)", "from_the_defect_Å": 2.51, "in_the_perfect_film": "Ga at 1.83 Å (4 O), Ga at 1.87 Å (5 O), Ga at 2.19 Å (5 O)", "moved_from_there_Å": 0.27, "initial-state_shift_in_r²SCAN_eV": -1.1, "of_which_the_change_from_the_perfect_film_eV": -0.47, "shift_with_the_hole_eV": {"r²SCAN": -1.41, "LAK": -1.4, "HSE06": -1.44}}, {"line": "Ga 2p of atom 50", "is": "the nearest metal to an H on metal", "neighbours": "O at 1.92, 1.97, 1.97, 1.99 and 2.05 Å; H at 1.72 Å; nearest metal Ga at 2.69 Å", "from_the_defect_Å": 1.72, "in_the_perfect_film": "O at 1.87, 1.88, 1.91, 1.94 and 1.96 Å; nearest metal Ga at 2.90 Å", "moved_from_there_Å": 0.19, "initial-state_shift_in_r²SCAN_eV": -0.74, "of_which_the_change_from_the_perfect_film_eV": -0.2, "shift_with_the_hole_eV": {"r²SCAN": -0.88, "LAK": -0.86, "HSE06": -0.92}}], "other_atoms_within_4_Å": {"columns": "the atom (and its neighbours), its distance from the defect in Å, its initial-state shift in r²SCAN, and the change in that from the perfect film, in eV", "rows": ["Ga 2 (4 O and 1 H, was 4 O) 1.75 -0.47 -0.14", "O 93 (Ga3) 2.35 -0.21 -0.33", "O 147 (Ga3) 2.43 -0.36 -0.33", "O 79 (Ga3, was Ga4) 2.47 -0.79 -0.39", "Ga 37 (4 O) 2.57 -0.03 -0.01", "O 138 (Ga3) 2.58 -0.48 -0.05", "O 165 (Ga3) 2.89 -0.65 -0.18", "O 179 (Ga3) 2.92 -0.21 -0.03", "O 146 (Ga3) 3.10 0.53 -0.04", "Ga 48 (4 O, was 5 O) 3.19 0.04 -0.06", "Ga 26 (5 O) 3.42 -0.11 -0.05", "Ga 69 (5 O) 3.53 -0.06 -0.03", "O 155 (Ga3) 3.58 0.34 0.06", "Ga 68 (5 O) 3.61 -0.71 -0.24", "O 178 (Ga3) 3.65 -0.32 -0.30", "O 89 (Ga3) 3.69 -0.14 -0.34", "Ga 64 (4 O) 3.80 0.04 -0.24", "O 171 (Ga3) 3.93 -0.55 -0.18", "Ga 23 (6 O) 3.94 -0.52 -0.17"]}, "initial-state_shifts_in_r²SCAN_of_the_cell's_108_O": {"mean_change_from_the_perfect_film_of_the_12_within_4_Å_eV": -0.21, "greatest_eV": {"here": 0.9, "at_the_same_sites_in_the_perfect_film": 0.9}, "number_over_+0.8_eV": {"here": 1, "at_the_same_sites_in_the_perfect_film": 1}}, "rough_addition_to_the_shifts_beside_the_defect_if_it_were_alone,_with_no_background_or_free_carriers,_as_a_point_charge_in_the_film's_calculated_static_permittivity_eV": -0.23, "mean_seconds_for_one_hole_on_16_vCPUs,_with_the_last_two_starting_from_r²SCAN's_orbitals": {"the start in PBEsol": 242, "r²SCAN": 304, "LAK": 302, "HSE06": 2501}, "run_times": ["r²SCAN ground state, with core levels and field gradients, in VASP, 2 runs (180 to 181 atoms): 475 to 638 s each on 16 vCPUs (AMD EPYC, Intel Xeon).", "single points with a core hole in r²SCAN, then LAK, then HSE06, in VASP, 2 runs (181 atoms): 2,414 to 4,288 s each on 16 vCPUs (AMD EPYC, Intel Xeon).", "LAK ground state, with core levels and field gradients, in VASP (181 atoms): 988 s on 16 vCPUs (AMD EPYC).", "HSE06 ground state, with core levels and field gradients, in VASP (181 atoms): 3,551 s on 16 vCPUs (AMD EPYC)."]}